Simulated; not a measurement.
{"formula": "La2Ag5Ga3", "space_group": "Ibam", "property": "plasma frequency and Fermi velocity", "method": {"name": "r²SCAN", "program": "The DFT code and BoltzTraP2 26.3.1", "known_error": "In our tests on 28 metals, its plasma frequencies missed the measured ones by 13% in the median and were mostly too high, most of all in the magnets Fe and FeSn, at 1.7 and 2.6 times the measured."}, "notes": ["BoltzTraP2 interpolated the bands from 1619 irreducible k-points. The sums over the Fermi surface are at 300 K, without spin–orbit coupling. The plasma frequency is Drude's, unscreened. All electrons are taken to have one mean free path λ, which isn't calculated. Correlations that make electrons heavier are left out."], "values": {"plasma_frequency_eV": 3.24, "rms_fermi_velocity_1e5_m_per_s": 3.7, "resistivity_times_mean_free_path_1e-16_ohm_m2": 19.2, "lowest_plasma_frequency_eV": 3.05, "highest_plasma_frequency_eV": 3.57, "resistivity_times_mean_free_path_along_best_axis_1e-16_ohm_m2": 15.7, "resistivity_times_mean_free_path_along_worst_axis_1e-16_ohm_m2": 21.8}, "structure": {"cell": {"a": 11.081, "b": 12.413, "c": 6.259}, "sites": [["La", "8j", 0.245, 0.1265, 0], ["Ag", "4a", 0, 0, 0.25], ["Ag", "8g", 0, 0.2494, 0.25], ["Ag", "8j", 0.1399, 0.3862, 0], ["Ga", "4b", 0.5, 0, 0.25], ["Ga", "8j", 0.1306, 0.8741, 0]], "relaxed_in": "r²SCAN", "starting_structure": "a calculated one from the Alexandria database"}, "ground_state": {"method": "r²SCAN", "program": "dft", "energy_above_hull_meV_per_atom": 84, "magnetic_order": "none"}, "notes_on_the_results": {"notes": ["The plasma frequency is 3.57 eV along c, 3.07 along b and 3.05 along a, with a root mean square of 3.24. On their own k-mesh, these sums have 0.63 states per eV and atom at the Fermi level.", "The resistivity times λ is 15.7 × 10⁻¹⁶ Ω m² along c, 21.6 along b and 21.8 along a, with a harmonic mean of 19.2."]}, "run_times": {"this_property": ["r²SCAN single point with band energies, 10 runs (20 atoms, 144 k-points): from 11 s (bands at 38 k-points) to 5.0 min (bands at 662 k-points) on 16 vCPUs, summing to 26 min.", "BoltzTraP2, band interpolation and Boltzmann transport, 5 runs (20 atoms, 11 bands): from 4 s (38 irreducible k-points) to 23 s (1,619 irreducible k-points) on 4 vCPUs (Intel Xeon), summing to 43 s.", "Together these used 6.9 vCPU-hours."]}}